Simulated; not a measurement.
{"formula": "CsFeCl4", "space_group": "Pnma", "property": "surface energy and band edges", "of": {"face": "(0 0 1)", "termination": "Cl, with Cl at 0.11 Å and CsCl2 at 1.03 Å beneath it as cut"}, "method": {"name": "r²SCAN+U+rVV10 (U = 2.5 eV on Fe) on a slab, with HSE06 for the band edges that are marked so", "program": "dft", "known_error": "Magnets with a gap are untested, and on ten faces of other crystals ionisation energies were on average 0.8 eV too low in r²SCAN and 0.4 eV off in HSE06, and up to 1.7 and 1.1 too low. No slab in those tests had a U."}, "notes": ["The slab was started in the crystal's magnetic order, and no other was tried at the face.", "The band edges are the crystal's own, and leave out the face's states in the gap.", "The moments are sizes, for each element's outermost atoms, however deep those lie. Each is within a sphere whose radius is about 0.4 of its atom's shortest bond, so a change in that bond at the face changes the value by that alone.", "The cut breaks 9.8 Cs–Cl (3.50 to 3.76 Å) bonds per nm², for the two new faces together.", "With a U, the d or f electrons at a face may have several states, and no other was sought.", "The slab is bare and stoichiometric. A learned potential (PET-OMat) chose its cut and starting positions, from which r²SCAN+U+rVV10 relaxed it, with its middle held. A reconstruction may have been missed.", "The remaining notes are on the crystal's structure and ground state.", "In our tests on five chlorides and bromides, the gap in r²SCAN with a U was up to 1.5 eV too narrow.", "r²SCAN+U+rVV10 can choose the wrong magnetic order, or give one to a crystal that really has none."], "values": {"surface_energy_J_per_m2": 0.14, "ionisation_energy_eV": 7.92, "electron_affinity_eV": 5.09, "ionisation_energy_hse06_eV": 8.5, "electron_affinity_hse06_eV": 4.8, "gap_at_face_eV": 2.61, "filled_surface_states_above_valence_top_eV": 0.22, "tensile_surface_stress_averaged_over_directions_N_per_m": 0.1, "outer_atoms_move_out_from_slab_middle_A": {"Cl": 0.1}, "moment_within_spheres_of_topmost_atoms_μB": {"Fe": 3.89}, "their_moment_within_spheres_in_the_crystal_μB": {"Fe": 3.9}}, "structure": {"cell": {"a": 11.643, "b": 7.02, "c": 9.254}, "sites": [["Cs", "4c", 0.1796, 0.25, 0.173], ["Fe", "4c", 0.0726, 0.25, 0.6926], ["Cl", "4c", 0.2281, 0.25, 0.5567], ["Cl", "4c", 0.4111, 0.25, 0.9311], ["Cl", "8d", 0.0824, -0.0013, 0.8353]], "relaxed_in": "r²SCAN+U+rVV10 (U = 2.5 eV on Fe)", "starting_structure": "a measured one from the Crystallography Open Database", "slab": {"atoms": 72, "thickness_A": 27.8, "surface_cell": {"a": 7.02, "b": 11.64, "gamma": 90.0}}}, "ground_state": {"method": "r²SCAN+U+rVV10", "program": "dft", "energy_above_hull_meV_per_atom": 9, "magnetic_order": "antiferromagnetic"}, "run_times": {"this_property": ["The learned potential PET-OMat, first guess at the structure, which DFT may not use (24 atoms): 12 s on 4 vCPUs (AMD EPYC).", "The learned potential PET-OMat, screening and relaxations of candidate slabs, 4 runs: from 96 s (at most 96 atoms, 1 face) to 8.4 min (at most 96 atoms, 12 faces) on 16 vCPUs, summing to 16 min.", "r²SCAN+U+rVV10 relaxation in a fixed cell, 6 runs (6 k-points, spin-polarised, cell with vacuum): from 37 s (24 atoms, 5 steps) to 4.1 min (72 atoms, 8 steps) on 16 vCPUs (AMD EPYC), summing to 12 min.", "r²SCAN+U+rVV10 single point, 11 runs (spin-polarised): from 15 s (24 atoms, 18 k-points) to 71 s (72 atoms, 6 k-points, cell with vacuum) on 16 vCPUs (AMD EPYC), summing to 6.1 min.", "r²SCAN+U+rVV10 single point with band energies, 3 runs (spin-polarised): from 15 s (24 atoms, 12 k-points, bands at 1 k-point) to 2.7 min (72 atoms, 6 k-points, bands at 14 k-points, cell with vacuum) on 16 vCPUs (AMD EPYC), summing to 4.5 min.", "HSE06 single point with band energies (24 atoms, 12 k-points, bands at 1 k-point, spin-polarised): 81 s on 32 vCPUs (Intel Xeon).", "HSE06 single point, 2 runs (4 k-points, spin-polarised, cell with vacuum): 81 s (24 atoms) and 2.8 min (48 atoms) on 16 vCPUs (AMD EPYC).", "Together these used 12 vCPU-hours.", "These runs were for 4 cuts of its faces together."]}}